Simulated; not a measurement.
{"formula": "HfTi5Ga6", "space_group": "Immm", "property": "orbital make-up of the electronic states", "method": {"name": "r²SCAN, with Löwdin's projections of the states", "program": "our DFT code", "known_error": "In our tests on 61 crystals, our DFT code and VASP agreed within 0.05 eV on a centre and 1 point on a share nine times in ten, but another choice of orbitals often changes a share by 10 to 60% of itself, and typically moves a centre by 0.1 eV, or by 0.3 for an early metal's d and 0.7 for a metal's p."}, "notes": ["Our DFT code projects the states on free atoms' orbitals, made orthogonal by Löwdin's method, and our own script averages over energy, so counts and shares are approximate.", "A shell's centre is the mean energy of the middle 80% of its filled states, over all its element's atoms, and its marks are the means around their 10% and 90% points. Its count includes its share of the bonds, so a formally empty shell has one too.", "Energies are from the Fermi level, and states are counted down to −17 eV. A shell may have gaps between its marks, so its centre is a mean and needn't be a level. Weight in a distant band can pull a mark far out, and the centre too.", "Densities of states are of both spins, and are converged to about 5%, except beside narrow peaks and in dips. Those at the Fermi level are averaged over about 0.1 eV, so beside a steep edge they take in its tail.", "The rest of the states lies in shells that aren't named, such as most elements' outer s, or in no orbital, as between the atoms. Most metals' empty p shells aren't projected on, so their neighbours' counts and shares take in part of that weight.", "These states are calculated without spin–orbit coupling, which would split Hf 5d."], "values": {"filled_shells": {"Hf 5d": {"electrons_per_atom": 3.3, "centre_eV": -2.26, "lower_mark_eV": -6.4, "upper_mark_eV": -0.4}, "Ti 3d": {"electrons_per_atom": 2.9, "centre_eV": -1.46, "lower_mark_eV": -4.5, "upper_mark_eV": -0.2}, "Ga 4s": {"electrons_per_atom": 1.1, "centre_eV": -6.99, "lower_mark_eV": -9.6, "upper_mark_eV": -3.4}, "Ga 4p": {"electrons_per_atom": 2.4, "centre_eV": -3.24, "lower_mark_eV": -7.6, "upper_mark_eV": -1.0}}, "states_at_the_fermi_level_per_eV_per_atom": 0.62, "mean_states_per_eV_per_atom_in_ranges_from_the_fermi_level": {"−1.5 to 0 eV": 0.68, "−0.3 to 0 eV": 0.69, "0 to 0.3 eV": 0.55, "0 to 1.5 eV": 0.63}, "shares_at_the_fermi_level_percent": {"Ti 3d": 73, "Ga 4p": 12, "Hf 5d": 9, "Ga 4s": 2, "the rest": 4}, "states_at_the_fermi_level_per_eV_per_atom_of_its_element": {"Hf 5d": 0.68, "Ti 3d": 1.08, "Ga 4s": 0.02, "Ga 4p": 0.15}}, "structure": {"cell": {"a": 3.997, "b": 7.954, "c": 11.995}, "sites": [["Hf", "2a", 0, 0, 0], ["Ti", "2d", 0.5, 0, 0.5], ["Ti", "4i", 0, 0, 0.3334], ["Ti", "4j", 0.5, 0, 0.171], ["Ga", "4h", 0, 0.2455, 0.5], ["Ga", "8l", 0, 0.252, 0.1685]], "relaxed_in": "r²SCAN", "starting_structure": "a calculated one from the Alexandria database"}, "ground_state": {"method": "r²SCAN", "program": "our DFT code", "energy_above_hull_meV_per_atom": 36, "magnetic_order": "none"}, "notes_on_the_results": {"notes": ["Within 1.5 eV of the Fermi level the density of states, per eV and atom and averaged over about 0.1 eV, is highest (0.91) at the upper end of that range. Within 1.5 eV of the Fermi level it is lowest (0.40) at −1.25 eV."]}, "run_times": {"this_property": ["Our DFT code, r²SCAN single point with density of states (12 atoms, 10×10×10 k-mesh, 18×18×18 k-mesh for the density of states): 89 s on 16 vCPUs (AMD EPYC)."]}}